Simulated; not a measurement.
{"defect": "interstitial O", "stack": "orthorhombic Hf₀.₅Zr₀.₅O₂ between W(001) electrodes with 6.0 more O per nm²", "series": ["Interstitial O, in a stack of orthorhombic Hf₀.₅Zr₀.₅O₂ between W(001) electrodes with 6.0 more O per nm², by its depth", "Interstitials in the middle of the oxide, in a stack of orthorhombic Hf₀.₅Zr₀.₅O₂ between W(001) electrodes with 6.0 more O per nm², by the element", "Interstitial O in the middle of the oxide, for orthorhombic Hf₀.₅Zr₀.₅O₂ between electrodes, by the electrode"], "model": "The clean cell has 274 atoms and an area of 133 Å², with sides of 11.4 and 11.7 Å. It repeats the electrode and the oxide with no vacuum, so it's a shorted capacitor with two interfaces, whose outer planes of metal are 18.6 Å apart. The electrode is 6 atomic planes of bcc W(001). It's strained by +3.0% and −1.2% in the plane, to fit the oxide, which has r²SCAN's lattice. The oxide has 8 O atoms beyond its formula for each interface. Its interior is polarised across the layers, from interface 2 towards interface 1, and its planes of Hf and Zr alternate. From interface 1 to 2, its planes of 10 cations have 18, 20, 20, 20, 20, 20 and 18 O atoms before, between and after them. The learned potential PET-MAD annealed its faces from 2200 K, with springs that kept the electrode whole and the layers from mixing. r²SCAN took the lowest of 3 such stacks, tried 14 local disturbances on it (none of the last round lowered it by over 0.06 eV), and relaxed its atoms and period. It is one model, and a real interface has many structures. ", "method": "Plane-wave PAW DFT, with waves that fade out about a cutoff of 510 eV and end at 561, a shifted 2×2×1 k-mesh and 0.2 eV of Gaussian smearing, extrapolated to none. The meta-GGA r²SCAN and the screened hybrid HSE06 each relaxed all the atoms, and the meta-GGA LAK is a single point on r²SCAN's structures. Each functional's last run had a search for lower electronic states, and a free spin unless a note says otherwise. A hybrid gives the oxide the widest gap of these, and is the least suited to the metal. The learned potential PET-MAD relaxed 41 starts at this site. r²SCAN relaxed 2 of the resulting forms, and then the lowest with its ions moved as for a higher and a lower charge. HSE06 began from r²SCAN's lowest, from any near rival of another charge, and with those moves if a level lay near the Fermi level. Before r²SCAN's lowest form was chosen, another learned potential relaxed 64 distortions of the best so far, which gave no new form to try. The lattice is the clean stack's. Every formation energy includes r²SCAN's step to a 4×4×1 mesh, which is −0.02 eV. The oxide's band edges are its bulk's in the same functional, lined up by the potential at its inner atoms. The cell is neutral, so any charge on the defect comes from the electrodes, whose Fermi level sets it. Every value is for this cell's 7.5 × 10¹³ defects per cm², with no correction to a lone defect. Inside the oxide that density favours smaller charges, lowers a positive defect's levels and raises a negative one's. No value has vibrations or temperature.", "known_errors": "Against 10 measured barriers for electrons, in stacks with stoichiometric interfaces, HSE06 was 1.34 eV off on average (42% of their size), mostly too low. That failed our check, as it did no better between like cases than predicting no change. Against 8 measured barriers for electrons, in stacks with oxidised interfaces, HSE06 was 0.80 eV off on average (25% of their size), mostly too low. That failed our check, as it did no better between like cases than predicting no change. A defect's shift of the barrier had the measured sign in 9 of 9 cases in HSE06, as a median over sites, though 7 of those medians were under 0.1 eV. No formation energy or size of a shift was checked. Where this model's barriers differ from a real gate's, a defect inside the oxide can take another charge there, and its energy differs by about its charge times that. In r²SCAN, doubling the cell's area (at one k-point) lowered the formation energies of charged defects inside the oxide by 0.07 to 0.21 eV in HfO₂ (four cases, averaging 3.5% of their mean size) and by 0.4 to 0.5 eV in SiO₂ (three, 23%). It moved two in amorphous Al₂O₃ by −0.1 and +0.7 eV, the second of which had rebuilt the small cell's glass, and two at an interface by up to 0.06 eV. A harder search, from other random starts, agreed within 0.02 eV in 22 of 23 sampled cases, and lowered one O vacancy in a glass by 1.4 eV (23%). Both used only PET-MAD. Further starts from another learned potential lowered 5 of 50 cases by over 0.1 eV, by a median of 0.4 eV (19%) and up to 4.8, and the method says whether this case had those. No search annealed, so a lower form can still be missed, above all in a glass.", "notes": ["In HSE06 and r²SCAN the bonding also changed over 5 Å from the defect (W68–O110, W69–O79 and W72–O110), which is particular to this model, and the bands' shifts include that dipole. Atoms there moved by up to 2.7 Å, so in another cell the energy could differ by half an eV or more.", "By a continuum model that is good to about a factor of two, with a charge of −2 its periodic copies raise the formation energy by roughly 0.1 eV, against a lone defect's between the same electrodes.", "In LAK the spins of far atoms differ from the clean stack's, which adds noise to that energy.", "Only places within 3 to 4 Å of one void were tried."], "conventions": "A formation energy exchanges atoms with O₂ molecules. Edges and peaks count from the Fermi level, and the near atoms' places from the defect, with z rising through the oxide from interface 1 to 2. The barrier runs from the Fermi level to the oxide's conduction edge, and HSE06's is for its own relaxed stack. The bands' shift fades towards a far electrode because the two are shorted. A peak is one in the density of Kohn–Sham states on the oxide's atoms near the defect, between −5 and +2.8 eV, and isn't a charge transition level. An orbital of both spins that lay wholly on those atoms would count as two states. The defect's charge state counts from the clean site, and is inferred from the count of electrons, the spin and the electrode's gain of Bader electrons, where those agree. Other charge states are given if they were found within 0.7 eV in r²SCAN, or 0.35 in HSE06. The electrode's gain is a tenth to four fifths of the charge, since the oxide's polarisation offsets part of it, and its outer layer can take part.", "formation_energy_eV": {"HSE06": -3.91, "LAK": -4.14, "r²SCAN": -4.18}, "inferred_charge_state": {"HSE06": "−2", "LAK": "−2", "r²SCAN": "−2"}, "electron_barrier_of_the_clean_interface_eV": {"HSE06": 1.66, "LAK": 1.27, "r²SCAN": 1.24}, "agreement_of_the_functionals": {"formation_energy": "the same sign in all, with a spread of 0.27 eV, or 7% of its mean size"}, "relaxed_structure": {"HSE06": {"bonds_angstrom": {"O275": {"Zr150": 2.03, "Hf121": 2.09, "Zr149": 2.22}}, "new_bonds_between_host_atoms_angstrom": {"W68–O110": 2.26, "W69–O79": 2.29, "W72–O110": 2.02, "Zr90–O140": 2.22, "Zr91–O140": 2.35, "Hf120–O140": 2.3}, "broken_bonds_angstrom": {"Zr90–O109": 3.22, "O110–Hf120": 4.28, "O110–Hf121": 4.17, "O140–Zr149": 5.17, "O140–Zr150": 3.91}, "largest_move_of_a_host_atom_angstrom": {"within 5 Å": 3.21, "beyond": 2.65}, "near_atoms_angstrom": {"O275": [0.0, 0.0, 0.0], "Zr150": [-1.03, 1.51, 0.88], "Hf121": [1.15, -0.07, -1.75], "Zr149": [0.1, -2.05, 0.84], "O133": [1.77, -1.76, -0.46], "O139": [0.64, 2.61, 0.06], "O147": [-1.77, -2.04, 0.07], "O109": [-0.55, -1.03, -2.54], "O169": [-0.54, -1.02, 2.56], "O130": [2.68, 0.74, -0.48], "O138": [-2.72, 0.56, -0.47], "O170": [0.12, 1.58, 2.64], "Hf128": [-2.44, -1.12, -1.75], "O164": [1.9, -1.54, 2.1], "O140": [0.36, 1.63, -2.78], "O168": [-2.59, 0.81, 2.09], "O136": [-1.79, 3.04, -0.42]}}, "r²SCAN": {"bonds_angstrom": {"O275": {"Zr150": 2.03, "Hf121": 2.09, "Zr149": 2.22}}, "new_bonds_between_host_atoms_angstrom": {"W68–O110": 2.23, "W69–O79": 2.31, "W72–O110": 2.05, "Zr90–O140": 2.23, "Zr91–O140": 2.36, "Hf120–O140": 2.29}, "broken_bonds_angstrom": {"Zr90–O109": 3.22, "O110–Hf120": 4.28, "O110–Hf121": 4.18, "O140–Zr149": 5.16, "O140–Zr150": 3.91}, "largest_move_of_a_host_atom_angstrom": {"within 5 Å": 3.2, "beyond": 2.68}}}, "other_minima_without_the_electronic_search": {"r²SCAN": [{"eV_higher": 5.4, "bonded_to": "two Zr and one O"}]}, "electrons": {"HSE06": {"oxide_edges_nearest_the_defect_in_the_clean_stack_eV": {"valence": -3.78, "conduction": 1.78}, "those_edges_as_the_layer_of_defects_shifts_them_eV": {"valence": -3.62, "conduction": 1.94}, "peaks_that_it_adds_in_that_gap": "none found", "bader_electrons_gained_by_the_electrode": -1.06, "bader_charges": {"O275": -1.37, "Zr150": 2.74, "Hf121": 2.78, "Zr149": 2.74}, "their_changes_from_the_clean_stack": {"Zr150": 0.0, "Hf121": 0.0, "Zr149": 0.0}, "spin_on_the_near_atoms_muB": 0.0, "shift_of_the_oxide's_bands_eV_by_distance_from_that_interface": {"4 Å": 0.19, "7 Å": 0.16, "10 Å": 0.12, "13 Å": 0.09, "15 Å": 0.08}}, "LAK": {"oxide_edges_nearest_the_defect_in_the_clean_stack_eV": {"valence": -3.14, "conduction": 1.43}, "those_edges_as_the_layer_of_defects_shifts_them_eV": {"valence": -2.99, "conduction": 1.59}, "peaks_that_it_adds_in_that_gap": "none found", "bader_electrons_gained_by_the_electrode": -1.06, "bader_charges": {"O275": -1.37, "Zr150": 2.73, "Hf121": 2.78, "Zr149": 2.73}, "their_changes_from_the_clean_stack": {"Zr150": 0.0, "Hf121": 0.0, "Zr149": 0.0}, "spin_on_the_near_atoms_muB": 0.0, "shift_of_the_oxide's_bands_eV_by_distance_from_that_interface": {"4 Å": 0.19, "7 Å": 0.16, "10 Å": 0.12, "13 Å": 0.09, "15 Å": 0.06}}, "r²SCAN": {"oxide_edges_nearest_the_defect_in_the_clean_stack_eV": {"valence": -3.05, "conduction": 1.4}, "those_edges_as_the_layer_of_defects_shifts_them_eV": {"valence": -2.9, "conduction": 1.55}, "peaks_that_it_adds_in_that_gap": "none found", "bader_electrons_gained_by_the_electrode": -1.03, "bader_charges": {"O275": -1.35, "Zr150": 2.69, "Hf121": 2.73, "Zr149": 2.69}, "their_changes_from_the_clean_stack": {"Zr150": 0.0, "Hf121": 0.0, "Zr149": 0.0}, "spin_on_the_near_atoms_muB": 0.0, "shift_of_the_oxide's_bands_eV_by_distance_from_that_interface": {"4 Å": 0.18, "7 Å": 0.15, "10 Å": 0.12, "13 Å": 0.08, "15 Å": 0.06}}}, "run_times": ["search of the defect's forms with the learned potential PET-MAD (275 atoms): 483 s on 16 vCPUs (Intel Xeon).", "relaxation with r²SCAN, 6 runs (274 to 275 atoms): 97 to 1,575 s each on 32 vCPUs (AMD EPYC, AMD EPYC 9755, Intel Xeon).", "single point with r²SCAN, 4 runs (274 to 275 atoms): 347 to 1,253 s each on 32 vCPUs (AMD EPYC, Intel Xeon).", "relaxations with a learned potential, and not DFT (275 atoms): 9 s on one shared H100.", "single point with HSE06, 2 runs (274 atoms): 232 to 322 s each on one H200.", "relaxation with HSE06, 3 runs (274 to 275 atoms): 59 to 92 s each on one H100.", "single point with HSE06 (275 atoms): 274 s on one H100.", "single point with LAK, 2 runs (274 to 275 atoms): 4,591 to 6,158 s each on 32 vCPUs (AMD EPYC, Intel Xeon)."]}